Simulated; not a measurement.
{"formula": "Pd5PtAl6", "space_group": "Immm", "property": "electric field gradients and quadrupole couplings", "method": {"name": "r²SCAN", "program": "dft", "known_error": "In our tests on 74 crystals, 83 quadrupole couplings of various elements lay typically 10% from the measured ones, and within 25% four times in five, though small ones can be far off."}, "notes": ["Spin–orbit coupling is left out, which can move the gradients at and beside Pt. In our tests it moved some heavy elements' by next to nothing, and Bi's in Bi₂Se₃ by over half."], "caution": "Some of these results are doubtful; see the notes after them.", "values": {"sites": null}, "structure": {"cell": {"a": 4.312, "b": 6.125, "c": 12.935}, "sites": [["Pd", "2a", 0, 0, 0], ["Pd", "4i", 0, 0, 0.3313], ["Pd", "4j", 0.5, 0, 0.1652], ["Pt", "2d", 0.5, 0, 0.5], ["Al", "4h", 0, 0.2486, 0.5], ["Al", "8l", 0, 0.2506, 0.1666]], "relaxed_in": "r²SCAN", "starting_structure": "a calculated one from the Alexandria database"}, "ground_state": {"method": "r²SCAN", "program": "dft", "energy_above_hull_meV_per_atom": 46, "magnetic_order": "none"}, "notes_on_the_results": {"notes": ["The gradients are for atoms at rest. Vzz is the tensor's principal value of largest size, in 10²¹ V/m², and η its asymmetry. A site's number counts its element's sites in the structure's order. None is given as a value, since a gradient at Pt didn't settle.", "The gradient at Pt didn't settle, since its Vzz of about −0.84 changes by 0.60 on a coarser mesh of k-points.", "Vzz at other sites: Pd1 +0.42 (with η = 0.84, so of unsure sign), Pd2 −0.10, Pd3 +0.31, Al1 +0.29, Al2 −0.30. Vzz at Pd is unsure, since it changes much with the k-points.", "At another element's site that isn't called unsure, a coarser mesh of k-points may change the gradient by up to a quarter, or by 0.04 × 10²¹ V/m² where it is small."]}, "run_times": {"this_property": ["r²SCAN single point with electric field gradients, 2 runs (12 atoms, 800 eV cutoff): 16 s (540 k-points) and 31 s (1,125 k-points) on 16 vCPUs (AMD EPYC)."]}}